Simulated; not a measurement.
{"formula": "MgPd12In3", "space_group": "P4/mmm", "property": "Bader charges", "method": {"name": "r²SCAN, with Bader's analysis of the density", "program": "our DFT code", "known_error": "In our tests on over 100 crystals, our DFT code's and VASP's mean charges of an element differed by 0.01 e in the median, and by about 0.3 e at most, in perchlorates, where our DFT code's match a calculation with all the electrons."}, "notes": ["Sites are numbered by element in the order of the structure's list, and are given only where an element's atoms differ by 0.05 e or more.", "A Bader charge is not an oxidation state: in a salt it's usually smaller, and in an alloy it also counts how the atoms share the space.", "Our own script averages the atoms' charges, and gives any maximum of the density on a bond between two like atoms of a non-metal or metalloid to those atoms.", "Electrons between the atoms, as in an electride, count as an atom's unless the density has a maximum there."], "values": {"mean_charges_e": {"Mg": 1.62, "Pd": -0.35, "In": 0.85}, "charges_of_unlike_sites_e": {"Pd1": -0.51, "Pd2": -0.29, "Pd3": -0.28, "Pd4": -0.42, "Pd5": -0.28}, "mean_basin_volumes_Å3": {"Mg": 5.4, "Pd": 17.0, "In": 14.5}}, "structure": {"cell": {"a": 3.989, "c": 15.871}, "sites": [["Mg", "1a", 0, 0, 0], ["Pd", "1c", 0.5, 0.5, 0], ["Pd", "1d", 0.5, 0.5, 0.5], ["Pd", "2h", 0.5, 0.5, 0.2472], ["Pd", "4i", 0, 0.5, 0.1217], ["Pd", "4i", 0, 0.5, 0.3735], ["In", "1b", 0, 0, 0.5], ["In", "2g", 0, 0, 0.2473]], "relaxed_in": "r²SCAN", "starting_structure": "a calculated one from the Alexandria database"}, "ground_state": {"method": "r²SCAN", "program": "our DFT code", "energy_above_hull_meV_per_atom": 28, "magnetic_order": "none"}, "run_times": {"this_property": ["Our DFT code, r²SCAN single point with Bader charges (16 atoms, 864 k-points): 10 s on 16 vCPUs (AMD EPYC)."]}}